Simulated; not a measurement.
{"material": "amorphous HfAl₂O₅", "defect": "O vacancy", "method": "These results are calculated by density functional theory, in the hybrid HSE06 unless a key names another functional. The film is modelled by 6 periodic cells, with no surface, which were chosen from 8 for a low energy and a wide gap. First the learned potential PET-MAD-S 1.6 quenched them from the melt at about 70 K/ps, with springs to keep hot anions from pairing. r²SCAN then aged each by keeping whichever of over 100 local disturbances lowered it, and r²SCAN+rVV10 relaxed it to zero stress. Plain r²SCAN then relaxed its atoms once more. Each site is a random O atom of a cell. The film only relaxes about the defect, and isn't melted or annealed with it. The search can move the defect by a bond or more, and to another place at each charge. Our plane-wave PAW DFT code relaxed each charge at fixed volume and spin, first in r²SCAN (500 eV) from distorted starts and from the neighbouring charges' structures, and then in HSE06 (450 eV) from the best of those, at the k-point (¼, ¼, ¼), with Γ too for the band edges. Spin–orbit coupling and zero-point motion are left out. Charged cells have Kumagai and Oba's correction, and vertical levels that of Gake et al., both in our own code, with the film's dielectric constants from perturbation theory in r²SCAN, at Γ in one to three of its cells.", "known_error": "In our tests, mostly on vacancies, H and main-group guests in oxides and nitrides, a site's thermodynamic level in HSE06 moved by 0.05 eV in VASP at the same structures (root mean square), by 0.2 in a cell four times as large, and by 0.2 with 60% more starts, which moved a mean of six sites by 0.1. Most hardly moved, and a few by 1 eV or more. Those starts moved HSE06's vertical levels by 0.4 eV, and formation energies in both HSE06 and r²SCAN by 0.2, apart from two sites in Si₃N₄. Where we compared them, HSE06's gaps of such cells lay from about 1.5 eV under measured ones (SiO₂ and AlN) to about 1 over (Nb₂O₅), so whether a level near an edge is in a real film's gap isn't settled.", "check_against_measurements": "In HSE06, eleven vertical levels in amorphous oxides were 0.9 eV from measured absorption, photoemission and detrapping energies (root mean square), which misses our bar of 0.6, though an absorption also has the attraction that these leave out. The error in a change was 1.2 eV, against 2.1 for predicting none. HSE06's thermodynamic levels in two silicate glasses failed against redox potentials in melts: under 80% of pairs were in order, and changes were worse than predicting none. A melt compensates each charge and these cells don't, and the errors follow the defect's charge, by about 1 eV for each unit.", "definitions": "A level is the Fermi level at which two relaxed charges are equal in energy, whatever barrier lies between them. A vertical level keeps the atoms of its first charge, and has no attraction between electron and hole. Each method's edges are its own highest filled and lowest empty levels of the same cell with nothing added. They can be tail states, and they and the film's own traps can lie on the miscoordinated atoms that a fast quench leaves. U is the level at which a charge gains an electron less that at which it loses one. It is given only at sites where every carrier is on or beside the defect, so its mean needn't be the difference of the mean levels. A carrier counts as spread if under about half of it lies in a sphere of 15 atoms' volume. So small a cell can't hold a shallow, hydrogen-like state. A state with no unpaired electron is spin-restricted. Each method has its own state of each charge, which is the lowest that it found, except that one with a spread carrier has to be 0.7 eV lower to count, and one with a carrier trapped elsewhere 0.5 eV. Charges that weren't tried can be lower, as the film itself can trap further carriers. A bond is any contact within 0.45 Å of the covalent radii's sum that no third atom bridges at over 80°. Formation energies have the Fermi level at the method's own valence edge, and exchange atoms with O₂ molecules. They leave out what the glass itself gained, where undoing the defect shows a gain. That as first relaxed is of the vacancy where it was made, with no search. An atom's spin or share is that in its Voronoi cell.", "charges_tried": ["+2", "+1", "0", "−1", "−2"], "site": "11 of 12", "place_angstrom": [8.13, 0.37, 4.42], "bonds_of_the_O_that_was_there_in_r2scan": "Al at 1.73, Al at 2.00, Hf at 2.01 Å", "the_host_cells_atoms_by_number_of_bonds_in_r2scan": {"Al": {"4": 15, "5": 12, "6": 1}, "Hf": {"5": 1, "6": 10, "7": 3}, "O": {"2": 6, "3": 56, "4": 8}}, "structure_before_relaxing_made_from_the_r2scan_host": {"lattice_angstrom": [[10.618, 0.159, -0.004], [0.159, 11.308, 0.23], [-0.005, 0.229, 10.898]], "positions_angstrom": {"Al1": [0.99, 9.96, 5.15], "Al2": [2.52, 11.26, 3.13], "Al3": [4.6, 9.72, 4.42], "Al4": [9.24, 10.96, 9.61], "Al5": [4.25, 2.27, 3.97], "Al6": [3.45, 5.4, 7.94], "Al7": [0.37, 10.29, 1.71], "Al8": [7.95, 9.86, 1.03], "Al9": [1.33, 5.86, 6.26], "Al10": [2.02, 4.98, 10.68], "Al11": [8.77, 0.58, 6.3], "Al12": [4.76, 6.37, 10.6], "Al13": [8.96, 1.45, 0.62], "Al14": [5.3, 5.09, 2.77], "Al15": [1.32, 0.73, 10.4], "Al16": [6.18, 1.04, 2.01], "Al17": [0.28, 8.64, 10.12], "Al18": [4.34, 3.21, 1.13], "Al19": [1.11, 1.17, 5.49], "Al20": [1.08, 3.37, 8.15], "Al21": [9.32, 8.65, 3.55], "Al22": [3.36, 9.65, 9.55], "Al23": [10.14, 5.83, 8.77], "Al24": [3.46, 7.29, 4.1], "Al25": [6.49, 0.38, 4.96], "Al26": [2.28, 7.64, 0.85], "Al27": [2.99, 8.5, 6.92], "Al28": [2.62, 1.19, 8.22], "Hf29": [7.99, 7.47, 10.2], "Hf30": [9.93, 8.75, 7.07], "Hf31": [6.82, 5.94, 7.63], "Hf32": [9.13, 1.92, 3.62], "Hf33": [6.51, 9.34, 7.4], "Hf34": [1.32, 2.82, 2.35], "Hf35": [6.52, 7.05, 4.59], "Hf36": [5.72, 0.67, 9.84], "Hf37": [5.57, 2.73, 7.17], "Hf38": [8.48, 2.88, 8.6], "Hf39": [5.12, 9.12, 1.51], "Hf40": [1.18, 5.87, 3.1], "Hf41": [9.1, 4.32, 5.71], "Hf42": [8.8, 5.41, 2.33], "O43": [9.84, 7.03, 2.91], "O44": [-0.4, 8.75, 5.03], "O45": [10.76, 5.18, 5.09], "O46": [4.16, 9.29, 8.01], "O47": [4.97, 4.94, 0.99], "O48": [6.89, 5.74, 3.03], "O49": [3.45, 5.52, 9.72], "O50": [10.42, 11.64, 10.9], "O51": [6.49, 10.65, 1.79], "O52": [8.18, 5.79, 0.59], "O53": [8.33, 10.14, 6.82], "O54": [2.52, 7.51, 2.63], "O55": [5.89, 7.5, 6.52], "O56": [1.64, 2.17, 9.41], "O57": [6.76, 1.24, 6.45], "O58": [10.59, 6.75, 7.27], "O59": [5.05, 4.78, 7.62], "O60": [10.23, 1.65, 1.87], "O61": [4.64, 5.96, 4.13], "O62": [2.31, 4.28, 3.22], "O63": [3.49, 8.68, 5.24], "O64": [6.07, 6.77, 9.51], "O65": [2.81, 6.82, 7.22], "O66": [4.97, 3.37, 2.82], "O67": [10.62, 11.42, 5.97], "O68": [7.7, 8.43, 4.06], "O69": [5.77, 10.23, 5.6], "O70": [8.99, 0.97, 8.14], "O71": [7.84, 5.96, 5.76], "O72": [7.95, 7.96, 8.06], "O73": [9.1, 2.97, 10.39], "O74": [4.14, 7.57, 0.55], "O75": [10.39, 9.83, 8.73], "O76": [0.83, 8.78, 0.91], "O77": [2.26, -0.05, 4.84], "O78": [2.14, 8.4, 9.92], "O79": [8.38, 5.52, 8.87], "O80": [8.55, 3.84, 3.77], "O81": [9.14, 2.3, 5.74], "O82": [1.06, 10.2, 3.36], "O83": [5.16, 8.28, 3.45], "O84": [6.88, 8.38, 0.8], "O85": [0.81, 4.68, 9.48], "O86": [9.29, 9.92, 2.24], "O87": [1.63, 1.9, 6.98], "O88": [1.64, 6.0, 0.91], "O89": [4.33, 1.43, 8.38], "O90": [7.76, 1.75, 1.97], "O91": [5.18, 1.71, 0.68], "O92": [10.57, 4.48, 2.12], "O93": [4.48, 10.43, 10.74], "O94": [1.75, 0.12, 1.15], "O95": [4.0, 10.35, 2.89], "O96": [7.82, 0.41, 10.65], "O97": [10.08, 7.26, 9.83], "O98": [0.55, 2.11, 4.11], "O99": [2.31, 11.07, 9.36], "O100": [10.04, 3.94, 7.63], "O101": [2.12, 4.47, 7.22], "O102": [8.93, 9.39, 10.57], "O103": [7.35, 3.9, 7.08], "O104": [2.63, 3.32, 0.68], "O105": [5.53, 1.03, 3.66], "O106": [4.38, 2.61, 5.63], "O107": [2.01, 6.57, 4.81], "O108": [2.95, 1.66, 2.95], "O109": [6.58, 10.49, 9.0], "O110": [6.56, 2.34, 9.05], "O111": [1.36, 9.09, 6.71]}}, "gap_in_hse06_ev": 5.74, "gap_in_r2scan_ev": 4.64, "levels": [{"charges": "+2/+1", "above_valence_edge_in_hse06_ev": 4.26, "below_conduction_edge_in_hse06_ev": 1.48, "above_valence_edge_in_r2scan_ev": 3.38}, {"charges": "+1/0", "above_valence_edge_in_hse06_ev": 4.22, "below_conduction_edge_in_hse06_ev": 1.52, "above_valence_edge_in_r2scan_ev": 3.43}, {"charges": "0/−1", "above_valence_edge_in_hse06_ev": 5.92, "below_conduction_edge_in_hse06_ev": -0.18, "above_valence_edge_in_r2scan_ev": 5.0, "notes_on_hse06": ["Here it lies above the conduction edge, so charge −1 is at best metastable."]}, {"charges": "−1/−2", "above_valence_edge_in_hse06_ev": 5.27, "below_conduction_edge_in_hse06_ev": 0.48, "above_valence_edge_in_r2scan_ev": 4.49, "notes_on_hse06": ["Here a carrier lies mainly on the film's atoms beyond the defect's first neighbours at charge −2, in a trap that the film has anyway or that the defect made, or the defect has moved."]}, {"charges": "+2/0", "above_valence_edge_in_hse06_ev": 4.24, "below_conduction_edge_in_hse06_ev": 1.5, "above_valence_edge_in_r2scan_ev": 3.4}, {"charges": "0/−2", "above_valence_edge_in_hse06_ev": 5.59, "below_conduction_edge_in_hse06_ev": 0.15, "above_valence_edge_in_r2scan_ev": 4.74, "notes_on_hse06": ["Here a carrier lies mainly on the film's atoms beyond the defect's first neighbours at charge −2, in a trap that the film has anyway or that the defect made, or the defect has moved."]}], "vertical_levels": [{"from_charge": "+2", "to_charge": "+1", "above_valence_edge_in_hse06_ev": 5.7, "below_conduction_edge_in_hse06_ev": 0.04}, {"from_charge": "+1", "to_charge": "+2", "above_valence_edge_in_hse06_ev": 2.55, "below_conduction_edge_in_hse06_ev": 3.19}, {"from_charge": "+1", "to_charge": "0", "above_valence_edge_in_hse06_ev": 5.65, "below_conduction_edge_in_hse06_ev": 0.09}, {"from_charge": "0", "to_charge": "+1", "above_valence_edge_in_hse06_ev": 1.99, "below_conduction_edge_in_hse06_ev": 3.75}, {"from_charge": "−1", "to_charge": "0", "above_valence_edge_in_hse06_ev": 4.74, "below_conduction_edge_in_hse06_ev": 1.0}], "u_by_charge_in_hse06_ev": {"+1": -0.04, "0": 1.69}, "neutral_formation_energy_as_first_relaxed_in_hse06_ev": 6.02, "neutral_formation_energy_as_first_relaxed_in_r2scan_ev": 6.27, "states_in_hse06": [{"charge": "+2", "unpaired_electrons": 0, "lowest_of_the_charges_tried_at_fermi_levels": "below 4.24 eV", "formation_energy_in_hse06_ev": -2.47, "formation_energy_in_r2scan_ev": -0.53, "correction_included_in_hse06_ev": 0.28, "O_atoms_that_moved_over_1.2_angstrom_and_may_have_moved_the_defect": 1, "unpaired_electrons_tried_in_either_method": [0], "starts": {"HSE06": 1, "r²SCAN": 10}, "largest_force_ev_per_angstrom": 0.026, "relaxed_positions_of_atoms_that_moved_over_0.15_angstrom": {"Al5": [4.29, 2.14, 3.91], "Al11": [8.58, 0.4, 6.45], "Al25": [6.2, 0.74, 5.18], "Hf37": [5.67, 2.73, 7.33], "Hf41": [9.18, 4.53, 5.76], "O45": [10.79, 5.32, 5.03], "O48": [6.91, 5.61, 3.12], "O51": [6.42, 10.72, 1.56], "O57": [6.84, 1.13, 6.78], "O67": [10.45, 11.61, 5.91], "O69": [5.73, 10.38, 5.69], "O79": [8.54, 5.27, 8.72], "O80": [8.6, 3.72, 4.03], "O81": [7.96, 0.78, 4.72], "O87": [1.83, 1.88, 6.93], "O98": [0.42, 2.26, 4.28], "O100": [10.1, 3.5, 7.31], "O105": [5.52, 0.9, 3.53], "O106": [4.85, 2.13, 5.55], "O108": [2.85, 1.63, 3.07]}}, {"charge": "+1", "unpaired_electrons": 1, "carriers": "on or beside the defect", "formation_energy_in_hse06_ev": 1.79, "formation_energy_in_r2scan_ev": 2.84, "correction_included_in_hse06_ev": 0.05, "O_atoms_that_moved_over_1.2_angstrom_and_may_have_moved_the_defect": 1, "atoms_with_most_spin": [{"atom": "Hf41", "spin": 0.27, "from_where_the_vacancy_was_made_angstrom": 4.3, "bonds": "O at 1.95, O at 2.04, O at 2.06, O at 2.10, O at 2.25 Å"}, {"atom": "Hf32", "spin": 0.21, "from_where_the_vacancy_was_made_angstrom": 2.0, "bonds": "O at 1.99, O at 2.00, O at 2.06, O at 2.11, O at 2.12 Å"}, {"atom": "Al11", "spin": 0.12, "from_where_the_vacancy_was_made_angstrom": 2.1, "bonds": "O at 1.82, O at 1.85, O at 1.85, O at 1.95, O at 1.98 Å"}], "unpaired_electrons_tried_in_either_method": [1], "starts": {"HSE06": 1, "r²SCAN": 18}, "largest_force_ev_per_angstrom": 0.039, "relaxed_positions_of_atoms_that_moved_over_0.15_angstrom": {"Al11": [8.67, 0.49, 6.38], "O67": [10.55, 11.57, 5.96], "O79": [8.5, 5.33, 8.77], "O81": [8.12, 0.44, 4.52], "O98": [0.47, 2.24, 4.23], "O100": [10.08, 3.59, 7.41]}}, {"charge": "0", "unpaired_electrons": 0, "carriers": "on or beside the defect", "lowest_of_the_charges_tried_at_fermi_levels": "above 4.24 eV and below 5.59 eV", "formation_energy_in_hse06_ev": 6.02, "formation_energy_in_r2scan_ev": 6.27, "shortest_new_or_shortened_unbridged_contacts_between_the_films_cations": ["Al25–Hf32 at 2.99 Å"], "unpaired_electrons_tried_in_either_method": [0, 2], "starts": {"HSE06": 1, "r²SCAN": 28}, "largest_force_ev_per_angstrom": 0.045, "relaxed_positions_of_atoms_that_moved_over_0.15_angstrom": {"Al7": [0.28, 10.46, 1.77], "Al11": [8.73, 0.64, 6.45], "Al25": [6.71, 0.34, 4.85], "Hf32": [9.01, 1.82, 3.67], "Hf38": [8.48, 3.02, 8.75], "O60": [10.06, 1.16, 1.99], "O73": [9.12, 2.98, 10.55], "O76": [0.85, 8.92, 0.92], "O94": [1.74, 0.35, 1.19]}}, {"charge": "−1", "unpaired_electrons": 1, "carriers": "on or beside the defect", "formation_energy_in_hse06_ev": 11.93, "formation_energy_in_r2scan_ev": 11.27, "correction_included_in_hse06_ev": 0.2, "shortest_new_or_shortened_unbridged_contacts_between_the_films_cations": ["Al25–Hf32 at 2.84 Å"], "atoms_with_most_spin": [{"atom": "Hf32", "spin": 0.39, "from_where_the_vacancy_was_made_angstrom": 1.8, "bonds": "O at 2.06, O at 2.12, O at 2.15, O at 2.16, O at 2.28, Al at 2.84 Å"}, {"atom": "Al25", "spin": 0.13, "from_where_the_vacancy_was_made_angstrom": 1.5, "bonds": "O at 1.80, O at 1.83, O at 1.86, Hf at 2.84 Å"}], "other_minima": [{"uncorrected_energy_over_this_in_hse06_ev": -0.37, "unpaired_electrons": 1, "carriers": "some trapped elsewhere in the film"}], "unpaired_electrons_tried_in_either_method": [1], "starts": {"HSE06": 2, "r²SCAN": 18}, "largest_force_ev_per_angstrom": 0.037, "relaxed_positions_of_atoms_that_moved_over_0.15_angstrom": {"Al7": [0.27, 10.47, 1.76], "Al25": [6.68, 0.45, 4.83], "Hf32": [8.89, 1.8, 3.66], "O60": [10.04, 1.21, 1.97], "O69": [5.91, 10.23, 5.55], "O90": [7.63, 1.83, 1.9], "O94": [1.71, 0.3, 1.16], "O105": [5.31, 0.8, 3.67]}}, {"charge": "−2", "unpaired_electrons": 0, "carriers": "some trapped elsewhere in the film", "lowest_of_the_charges_tried_at_fermi_levels": "above 5.59 eV", "formation_energy_in_hse06_ev": 17.2, "formation_energy_in_r2scan_ev": 15.76, "correction_included_in_hse06_ev": 0.75, "shortest_new_or_shortened_unbridged_contacts_between_the_films_cations": ["Al25–Hf32 at 3.05 Å"], "trapped_pairs": [{"what": "a pair of electrons", "mainly_on": [{"atom": "Al28", "share": 0.28, "from_where_the_vacancy_was_made_angstrom": 6.7, "bonds": "O at 1.84, O at 1.84, O at 1.88, O at 1.99 Å"}, {"atom": "Hf37", "share": 0.17, "from_where_the_vacancy_was_made_angstrom": 4.6, "bonds": "O at 1.95, O at 2.17, O at 2.20, O at 2.20, O at 2.25, O at 2.25 Å"}]}], "other_minima": [{"uncorrected_energy_over_this_in_hse06_ev": 0.61, "unpaired_electrons": 0, "carriers": "on or beside the defect"}, {"uncorrected_energy_over_this_in_hse06_ev": 0.69, "unpaired_electrons": 0, "carriers": "on or beside the defect"}], "unpaired_electrons_tried_in_either_method": [0], "starts": {"HSE06": 4, "r²SCAN": 17}, "largest_force_ev_per_angstrom": 0.021, "relaxed_positions_of_atoms_that_moved_over_0.15_angstrom": {"Al4": [9.01, 10.91, 9.61], "Al6": [3.39, 5.22, 7.88], "Al11": [8.68, 0.66, 6.44], "Al22": [3.37, 9.81, 9.49], "Al25": [6.67, 0.44, 4.89], "Al28": [2.88, 1.59, 8.36], "Hf37": [5.43, 2.75, 7.27], "O56": [1.39, 2.24, 9.5], "O59": [5.07, 4.91, 7.49], "O73": [8.99, 2.98, 10.51], "O78": [2.14, 8.59, 9.92], "O89": [4.58, 0.89, 8.22], "O99": [2.45, 11.3, 9.38], "O101": [1.96, 4.51, 7.07], "O109": [7.0, 10.46, 9.07]}}]}